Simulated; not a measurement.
{"formula": "Ni2Si", "space_group": "Pnma", "property": "the elastic constants, and the bulk, shear and Young's moduli", "method": {"name": "small strains, starting from the crystal as relaxed in optB88-vdW", "program": "VASP 6.6.1", "run_in": "optB88-vdW", "as_run": ["VASP strained the relaxed crystal, in optB88-vdW."], "by_quantity": ["bulk modulus: optB88-vdW, Hill's mean"], "in_general": "The cell is strained slightly along each independent direction, its atoms are relaxed, and the elastic constants are read from the stresses, in the ground state's own method and magnetic order. The moduli are Hill's means for a dense polycrystal at 0 K. They say how a perfect crystal gives at first, and nothing of when it yields or breaks. Our DFT code, VASP or ABINIT gives the forces and stresses, and our own scripts fit the constants to them. Outside our DFT code they also relax the atoms, and they correct VASP's stress for its cutoff."}, "notes": ["VASP strained the relaxed crystal, in optB88-vdW."], "values": {"bulk_modulus_in_GPa": 182, "shear_modulus_in_GPa": 53, "Young's_modulus_in_GPa": 145}, "structure": {"cell": {"a": 5.09, "b": 3.722, "c": 7.042}, "sites": [["Ni", "4c", 0.0387, 0.25, 0.2], ["Ni", "4c", 0.1667, 0.25, 0.5609], ["Si", "4c", 0.2189, 0.25, 0.8848]], "relaxed_in": "optB88-vdW", "starting_structure": "a measured one from the Crystallography Open Database"}, "notes_on_the_results": {"notes": ["Elastic constants in GPa (atoms relaxed under strains of about 2%, x along a and y in the plane of a and b): C₁₁ = 183, C₁₂ = 152, C₁₃ = 144, C₂₂ = 317, C₂₃ = 155, C₃₃ = 316, C₄₄ = 42.6, C₅₅ = 52.5, C₆₆ = 60.4.", "A polycrystal, by Hill's mean: bulk modulus 182 GPa, shear modulus 53.0 GPa, Young's modulus 145 GPa, Poisson's ratio 0.37."]}, "run_times": {"this_calculation": ["The learned potential PET-OMat, finite-difference Hessian to precondition DFT's relaxation, 6 runs (12 atoms): 9 to 15 s each on 4 vCPUs, summing to 75 s.", "VASP, optB88-vdW relaxation in a fixed cell for the elastic constants, 6 runs (12 atoms, 1,536 k-points): from 48 min (3 steps) to 2.6 h (7 steps) on 16 vCPUs, summing to 9.4 h.", "Together these used 150 vCPU-hours."]}}